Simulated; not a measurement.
{"formula": "Zr8Mn", "space_group": "I4/mmm", "property": "magnetocrystalline anisotropy and orbital moments", "method": {"name": "r²SCAN with spin–orbit coupling, in the projected form, by second variation, summed by tetrahedra", "program": "dft", "known_error": "On 20 ferromagnetic metals in our tests, given their measured structures and orders, it had the measured easy direction for 16 and the anisotropy constant within a factor of two for 10, but another order can reverse its sign. r²SCAN has no unique form for spins that can tilt. On 60 random magnets with small cells, in the DFT code but with smearing, older PAW data and coarser k-meshes, the spin–orbit part in its multicollinear form, which we trust less, differed from the projected form's by a median of 21%, and had the other sign for 6. In the projected form, second variation came within 10% of self-consistent runs for 56 of the 58 of those that had both."}, "notes": ["The anisotropy is for 0 K, and includes the dipolar energy. We haven't tested the orbital moments against measurements.", "An element's sites are numbered as they come in the structure.", "The remaining notes are on the crystal's structure and ground state.", "r²SCAN can give a metal moments that are too large, or that the real one lacks, and can choose the wrong order."], "values": {"anisotropy_constant_MJ_per_m3": -0.092, "anisotropy_energy_meV_per_magnetic_atom": -0.12, "easy_plane_at_right_angles_to": "c", "direction_is_clear_of_the_k_point_error": true, "field_that_turns_it_out_of_the_plane_T": 1.1, "spin_magnetisation_T": 0.21, "orbital_moments_μB": {"spins along c": {"Mn": -0.005}, "spins along a": {"Mn": -0.005}}}, "structure": {"cell": {"a": 9.555, "c": 4.439}, "sites": [["Zr", "8h", 0.336, 0.336, 0], ["Zr", "8i", 0.3319, 0, 0], ["Mn", "2a", 0, 0, 0]], "relaxed_in": "r²SCAN", "starting_structure": "a calculated one from the Alexandria database"}, "ground_state": {"method": "r²SCAN", "program": "dft", "energy_above_hull_meV_per_atom": 92, "magnetic_order": "ferromagnetic"}, "notes_on_the_results": {"notes": ["Spin–orbit coupling is added to the collinear state by second variation. In r²SCAN the spin moments within atomic spheres are Zr1 −0.08, Mn 4.17 μB.", "The spins lie in the plane at right angles to c. Along c they cost 0.116 meV per magnetic atom more, so K = −0.092 MJ/m³, to within about 0.009 from the k-points and how they are summed.", "In meV per magnetic atom, the energy along a less that along c is made of −0.124 from spin–orbit coupling in second variation with smearing, −0.007 from removing the smearing and +0.014 from the dipolar fields between the atoms (without a sample's shape). Half the change in each element's spin–orbit energy is Zr −0.094, Mn −0.028. That splits what two elements cause together equally between them, and would add up to the first part if second order were exact.", "Orbital moments are means over a site's atoms, projected on orthogonalised (Löwdin) atomic orbitals, in second variation, and positive where parallel to the atom's spin.", "As a magnet it has no easy axis, and so no magnetic hardness.", "The dipolar part is summed over the spin density of the run without spin–orbit coupling. It leaves out each atom's field on itself, taking an atom to be all the points that lie nearest to it. With touching spheres as the atoms, it would be +0.015 meV per magnetic atom, in place of +0.014.", "In its projected form, r²SCAN sees the spin density only along the direction that is being tested, so a tilt of the spins away from that direction has no exchange field.", "The finest k-mesh has 1,536 points. The directions' energies are summed on it by tetrahedra, which have no smearing but converge more slowly with the k-mesh. The density, the spin and orbital moments and the elements' shares have a Gaussian smearing of 0.1 eV. The PAW data and the cutoff, of 528 eV, are the defaults of the DFT code."]}, "run_times": {"this_property": ["r²SCAN single point (9 atoms, 192 k-points, spin-polarised): 28 s on 4 vCPUs (Intel Xeon).", "NumPy and SciPy, dipolar sum over the spin density: 7 s on 4 vCPUs (Intel Xeon).", "r²SCAN single point with force-theorem magnetic anisotropy, continued from the converged state (9 atoms, 192 k-points, 1,536-point k-mesh for the non-self-consistent bands, spin-polarised): 3.0 min on 4 vCPUs (Intel Xeon).", "Together these used 14 vCPU-minutes."]}}